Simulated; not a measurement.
{"formula": "CaZrTiIr2", "space_group": "I-4m2", "property": "Bader charges", "method": {"name": "r²SCAN, with Bader's analysis of the density", "program": "our DFT code", "known_error": "In our tests on over 100 crystals, our DFT code's and VASP's mean charges of an element differed by 0.01 e in the median, and by about 0.3 e at most, in perchlorates, where our DFT code's match a calculation with all the electrons."}, "notes": ["A Bader charge is not an oxidation state: in a salt it's usually smaller, and in an alloy it also counts how the atoms share the space.", "Our own script averages the atoms' charges, and gives any maximum of the density on a bond between two like atoms of a non-metal or metalloid to those atoms.", "Electrons between the atoms, as in an electride, count as an atom's unless the density has a maximum there.", "The values leave out spin–orbit coupling."], "values": {"mean_charges_e": {"Ca": 1.41, "Zr": 1.48, "Ti": 1.35, "Ir": -2.12}, "mean_basin_volumes_Å3": {"Ca": 14.2, "Zr": 15.0, "Ti": 11.7, "Ir": 31.9}}, "structure": {"cell": {"a": 4.369, "c": 10.969}, "sites": [["Ca", "2a", 0, 0, 0], ["Zr", "2c", 0, 0.5, 0.25], ["Ti", "2d", 0, 0.5, 0.75], ["Ir", "4e", 0, 0, 0.3827]], "relaxed_in": "r²SCAN", "starting_structure": "a calculated one from the Open Quantum Materials Database"}, "ground_state": {"method": "r²SCAN", "program": "our DFT code", "energy_above_hull_meV_per_atom": 44, "magnetic_order": "none"}, "run_times": {"this_property": ["Our DFT code, r²SCAN single point with Bader charges (5 atoms, 864 k-points): 32 s on 4 vCPUs (Intel Xeon)."]}}